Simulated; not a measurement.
{"formula": "GaAl(BO3)2", "space_group": "R-3", "property": "refractive index and optical absorption", "method": {"name": "r²SCAN by independent particles, moved to HSE06's gap, without excitons, local fields, phonons or spin–orbit coupling", "program": "dft", "known_error": "In our tests on 54 crystals with direct gaps over 1.2 eV, it missed the refractive index measured below the gap by 3% on average, while Abbe numbers were about a quarter too high, and absorption near the edge was often only half the measured."}, "notes": ["The onsets share the error of HSE06's gap. In our tests on 19 crystals other than halides to which it gave over 6 eV, HSE06 missed the measured gap, mostly an edge of absorption, by 0.65 eV on average, and was usually too narrow.", "The remaining notes are on the crystal's structure and ground state.", "The gap in r²SCAN is typically 20 to 30% too narrow, by our tests."], "values": {"refractive_index_at_long_wavelengths": 1.75, "electronic_permittivity": 3.08, "refractive_index_at_589_nm": 1.77, "refractive_index_at_589_nm_by_polarisation": {"across c": 1.79, "along c": 1.72}, "birefringence_at_long_wavelengths": 0.069, "birefringence_at_589_nm": 0.072, "abbe_number": 80, "onset_of_direct_absorption_at_1_per_μm_eV": 7.07, "onset_above_band_gap_eV": 0.01, "onset_of_direct_absorption_at_10_per_μm_eV": 8.04, "direct_absorption_at_589_nm_per_μm": 0, "efficiency_of_an_ideal_solar_cell_0.5_μm_thick_by_direct_absorption_percent": 0.0}, "structure": {"cell": {"a": 4.519, "c": 13.97}, "sites": [["Ga", "3a", 0, 0, 0], ["Al", "3b", 0, 0, 0.5], ["B", "6c", 0, 0, 0.2482], ["O", "18f", 0.0094, 0.3092, 0.2482]], "relaxed_in": "r²SCAN", "starting_structure": "a calculated one from the Alexandria database"}, "ground_state": {"method": "r²SCAN", "program": "dft", "energy_above_hull_meV_per_atom": 0, "magnetic_order": "none"}, "notes_on_the_results": {"notes": ["Every transition is moved up by 1.20 eV, which makes the least direct gap 7.06 eV, as in HSE06. That is also its band gap.", "The transition across r²SCAN's least direct gap, at Γ, is allowed: its Kane energy 2|p|²/m is 2.88 eV, as a mean over polarisations (4.3 across c and 0.00 along c). That is summed over the 2 transitions within about 0.03 eV of the lowest.", "Some polarisation reaches 1 per μm at 7.06 eV, and at 7.78 eV all of them do, a spread of 0.72 eV. By axis, it is first reached at 7.06 eV across c and 7.78 eV along c.", "Up to 14 eV, the mean ε₂, smoothed, has peaks of 4.3 at 10.3 eV and 2.9 at 11.8 eV."]}, "run_times": {"this_property": ["HSE06 single point (10 atoms, 4×4×4 k-mesh): 7 s on 16 vCPUs (AMD EPYC).", "r²SCAN single point with independent-particle optics, 2 runs (10 atoms, 200 k-points): 6 s (1 k-point for the optics, 17 empty bands) and 2.1 min (24 empty bands) on 4 vCPUs (AMD EPYC).", "Together these used 11 vCPU-minutes."]}}